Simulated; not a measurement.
{"formula": "Sr2NI", "space_group": "R-3m", "property": "electronic permittivity and Born charges", "method": {"name": "HSE06 perturbation theory, with the ions held, on the structure from r²SCAN+rVV10", "program": "dft", "known_error": "In our tests of HSE06 on 19 crystals without moments, the electronic permittivity was typically 2% from the measured one, and at worst 35% too low."}, "notes": ["Those differ slightly, which adds to the error of any difference between the runs, and can by itself fail a check.", "The indices and the reflectance, at normal incidence, hold well below the gap and above the vibrations, and the polarisability is by Clausius and Mossotti's relation. A single permittivity is a mean over directions, and the single index and the reflectance follow from the mean electronic permittivity. The principal indices are listed lowest first, and the birefringence is their spread.", "Tensors have x along a and y in the plane of a and b, and a Born tensor is that of the atom at its site's listed position, with a row for each direction of the field.", "The structure's stability wasn't tested in HSE06.", "The values leave out spin–orbit coupling.", "The remaining notes are on the crystal's structure and ground state.", "The gap in r²SCAN+rVV10 is typically 20 to 30% too narrow, by our tests."], "caution": "Some of these results are doubtful; see the notes after them.", "values": {"electronic_permittivity": 4.83, "refractive_index": 2.2, "principal_refractive_indices": [2.197, 2.197, 2.202], "birefringence": 0.004, "reflectance_below_the_gap": 0.14, "electronic_polarisability_Å3_per_formula_unit": 14.2, "electronic_permittivity_tensor": [[4.83, 0, 0], [0, 4.83, 0], [0, 0, 4.85]], "born_charges_e": [{"site": "Sr", "mean": 2.25, "tensor": [[2.29, 0, 0], [0, 2.29, 0], [0, 0, 2.17]]}, {"site": "N", "mean": -3.14, "tensor": [[-3.44, 0, 0], [0, -3.44, 0], [0, 0, -2.56]]}, {"site": "I", "mean": -1.35, "tensor": [[-1.13, 0, 0], [0, -1.13, 0], [0, 0, -1.78]]}]}, "structure": {"cell": {"a": 3.994, "c": 23.087}, "sites": [["Sr", "6c", 0, 0, 0.2765], ["N", "3a", 0, 0, 0], ["I", "3b", 0, 0, 0.5]], "relaxed_in": "r²SCAN+rVV10", "starting_structure": "a measured one from the Crystallography Open Database"}, "ground_state": {"method": "r²SCAN+rVV10", "program": "dft", "energy_above_hull_meV_per_atom": 0, "magnetic_order": "none"}, "notes_on_the_results": {"notes": ["The field's k-mesh was a little too coarse. So HSE06's response is corrected by two thirds of the change that r²SCAN shows from that mesh to a converged one, since HSE06's electronic permittivity changed by about that share in our tests. Uncorrected, the mean electronic permittivity is 4.74."]}, "run_times": {"this_property": ["HSE06 single point (4 atoms, 49 k-points): 6 s on 16 vCPUs (AMD EPYC).", "HSE06 DFPT permittivity and Born charges with their ground state (4 atoms, 49 k-points): 4.7 min on 16 vCPUs (AMD EPYC).", "r²SCAN DFPT permittivity and Born charges with their ground state (4 atoms, 49 k-points): 40 s on 4 vCPUs (AMD EPYC).", "r²SCAN DFPT permittivity and Born charges with their ground state (4 atoms, 196 k-points, further k-points of its own for the field's response): 24 s on 4 vCPUs (AMD EPYC).", "Together these used 81 vCPU-minutes."]}}